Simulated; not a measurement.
{"formula": "AlCl3", "space_group": "C2/m", "property": "relaxed structure and ground state", "method": {"name": "optB86b-vdW", "program": "VASP 6.6.1", "in_general": "The crystal is relaxed with density functional theory in VASP, a plane-wave PAW code, using optB86b-vdW, a nonlocal van der Waals functional, with spin. DFT starts from a learned potential's guess (PET-MAD or PET-OMat) where that lies near the starting structure, and from the starting structure too where the guess goes far. A few collinear magnetic orders are tried wherever a moment survives, and the relaxation keeps the starting symmetry unless such an order lowers it. All this is at 0 K, for perfectly ordered crystals, without zero-point energy, spin–orbit coupling or a Hubbard U. VASP gives the energies, forces and stresses, and our own optimiser moves the atoms and the cell, with the stress corrected for the finite cutoff."}, "structure": {"cell": {"a": 5.94, "b": 10.281, "c": 6.122, "beta": 108.45}, "sites": [["Al", "4g", 0, 0.1665, 0], ["Cl", "4i", 0.2182, 0, 0.231], ["Cl", "8j", 0.2478, 0.1776, 0.7714]], "relaxed_in": "optB86b-vdW", "starting_structure": "a measured one from the Crystallography Open Database", "before_relaxation": {"space_group": "C2/m", "cell": {"a": 5.914, "b": 10.234, "c": 6.148, "beta": 108.25}, "sites": [["Al", "4g", 0, 0.1662, 0], ["Cl", "4i", 0.2147, 0, 0.2263], ["Cl", "8j", 0.2482, 0.1787, 0.7752]]}}, "values": {"volume_Å3_per_atom": 22.17, "density_g_per_cm3": 2.5, "formation_energy_eV_per_atom": -1.757, "band_gap_eV": 5.05, "least_direct_gap_eV": 5.14, "magnetic_order": "none"}, "measured": ["Measured at an unlisted temperature: a = 5.914 Å, b = 10.234 Å, c = 6.148 Å and β = 108.25° (Zhurnal Neorganicheskoi Khimii 37, 266, 1992; COD 1535669). The relaxed volume is 0.4% larger. In the measured cell, the relaxed fractional coordinates put every atom within 0.03 Å of its measured place."], "notes_on_the_results": {"notes": ["Relaxed AlCl₃: space group C2/m, 8 atoms in the primitive cell, 22.17 Å³ per atom, 2.50 g/cm³", "Neighbours: Al has 6 Cl at 2.33 Å [AlCl₆ octahedron, angles 85 to 94°]. Cl1 has 2 Al at 2.33 Å (94° apart). Cl2 has 2 Al at 2.33 Å (95° apart). The shortest Al–Al distance is 3.42 Å.", "The strongest bonds, judged by their lengths, form layers, and the shortest contact between those is Cl–Cl at 3.65 Å.", "Formation energy: −1.757 eV per atom, from fcc Al (space group Fm-3m) and Cl₂ molecules.", "Magnetism: no moments survive from a start with parallel spins.", "Band gap (optB86b-vdW): 5.05 eV, indirect, from the zone-boundary point k = (0, 1, 0) to the zone-boundary point k = (0.5, 0.5, −0.5). The least direct gap is 5.14 eV, at the zone-boundary point k = (0, 1, 0). Here k is in the reciprocal axes of the conventional cell."]}, "run_times": {"this_calculation": ["VASP, optB86b-vdW single point (8 atoms, 3×3×3 k-mesh, spin-polarised, light settings): 30 s on 16 vCPUs (Intel Xeon).", "The learned potential PET-OMat, finite-difference Hessian to precondition DFT's relaxation, 2 runs (8 atoms): 8 to 12 s each on 4 vCPUs.", "VASP, optB86b-vdW relaxation, 2 runs (8 atoms): 2.0 min (3×3×3 k-mesh, 5 steps) and 2.4 min (5×5×5 k-mesh, 3 steps) on 16 vCPUs (AMD EPYC).", "VASP, optB86b-vdW single point with band energies (8 atoms, 60 k-points, bands at 143 k-points): 67 s on 16 vCPUs (AMD EPYC).", "Together these used 97 vCPU-minutes."]}}